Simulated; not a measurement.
{"formula": "Zr3AuC", "space_group": "Cmcm", "property": "relaxed structure and formation energy", "method": {"name": "r²SCAN", "program": "our DFT code", "known_error": "On alloys and other crystals with few anions or none in our tests, it missed measured formation enthalpies by 0.05 eV per atom and volumes by 1.5% on average. Its competing phases and elements may have used one too. Put on one zero, their energies agreed within 0.13 meV per atom in nine of ten, but about one magnetic run in fifty ended in another state."}, "notes": ["A learned potential took the relaxation's first steps, and DFT finished it. No distortion of lower symmetry was looked for, except any that an order of spins or orbitals brings, so the crystal may be unstable against one.", "The values with spin–orbit coupling rest on a further run, with no atom moved. All the others leave it out. In our tests on six compounds, our DFT code and VASP differed by 0.01 eV per atom on average in the coupling's effect on the formation energy.", "The hull is built from a list of measured and predicted phases of these elements, in the same method. Most of those were relaxed by a learned potential and then loosely by DFT, which in a few left the potential's cell as it was.", "In our tests the cohesive energies of 22 transition metals missed by 0.4 eV per atom on average, and a compound carries its elements' errors in proportion.", "The states at the Fermi level are averaged over about 0.1 eV.", "A label such as Zr1 counts that element's sites, in the structure's order.", "The formation energy is relative to ω-Zr (lower in r²SCAN than its usual form), fcc Au and graphite.", "Our list of phases has no other structure of this formula, so none was compared."], "values": {"formation_energy_eV_per_atom": -0.757, "energy_above_hull_meV_per_atom": 0, "cohesive_energy_eV_per_atom": 6.38, "band_gap_eV": 0.0, "states_at_fermi_level_per_eV_per_atom": 0.55, "unenhanced_sommerfeld_coefficient_mJ_per_K2_per_mol_of_atoms": 1.3, "density_g_per_cm3": 8.83, "volume_Å3_per_atom": 18.15, "magnetic_order": "none", "formation_energy_with_spin_orbit_eV_per_atom": -0.78, "band_gap_with_spin_orbit_eV": 0.0, "states_at_fermi_level_with_spin_orbit_per_eV_per_atom": 0.54, "dimensions_of_bonding": 3, "is_polar": false, "nearest_neighbours_Å": {"Zr–C": 2.3, "Zr–Au": 2.87}, "neighbours": {"Zr1": "2 C at 2.35 Å (150° apart), 2 Au at 2.88 Å and 10 Zr (4 at 3.23, 4 at 3.35 and 2 at 3.40 Å)", "Zr2": "2 C at 2.30 Å (95° apart), 3 Au (2 at 2.87 and 1 at 3.11 Å) and 10 Zr at 3.11 to 3.59 Å", "Au": "8 Zr (4 at 2.87, 2 at 2.88 and 2 at 3.11 Å) and 2 Au at 3.40 Å", "C": "6 Zr (4 at 2.30 and 2 at 2.35 Å) [CZr₆ octahedron, angles 85 to 95°]"}, "lowest_mixture_of_other_formulas": [{"formula": "Zr2AuC", "space_group": "Cmcm", "share_of_atoms": 0.48, "formation_energy_eV_per_atom": -0.834, "structure_is_from": "OQMD"}, {"formula": "Zr3Au", "space_group": "Pm-3n", "share_of_atoms": 0.32, "formation_energy_eV_per_atom": -0.375, "structure_is_from": "the Materials Project"}, {"formula": "Zr3C2", "space_group": "Fddd", "share_of_atoms": 0.2, "formation_energy_eV_per_atom": -0.885, "structure_is_from": "OQMD"}], "energy_above_that_mixture_meV_per_atom": -59}, "structure": {"cell": {"a": 3.395, "b": 11.755, "c": 9.096}, "sites": [["Zr", "4c", 0, 0.051, 0.25], ["Zr", "8f", 0, 0.3741, 0.0529], ["Au", "4c", 0, 0.7491, 0.25], ["C", "4a", 0, 0, 0]], "relaxed_in": "r²SCAN", "before_relaxation": {"source": "a calculated one from the Open Quantum Materials Database", "space_group": "Cmcm", "cell": {"a": 3.399, "b": 11.793, "c": 9.142}, "sites": [["Zr", "4c", 0, 0.0487, 0.25], ["Zr", "8f", 0, 0.3739, 0.0509], ["Au", "4c", 0, 0.7482, 0.25], ["C", "4a", 0, 0, 0]]}}, "notes_on_the_results": {"notes": ["The relaxed crystal is itself among the listed phases, one from OQMD.", "No lower state came from starting with parallel or opposed spins."]}, "run_times": {"relaxation_and_ground_state": ["The learned potential PET-MAD, first guess at the structure, which DFT may not use (10 atoms): 12 s on 4 vCPUs (AMD EPYC).", "Our DFT code, r²SCAN single point, 9 runs (10 atoms): from 14 s (180 k-points, light settings) to 39 s (180 k-points, spin-polarised, light settings) on 4 vCPUs (AMD EPYC), summing to 3.7 min.", "Our DFT code, r²SCAN single point, 3 runs (spin-polarised, light settings): from 11 s (10 atoms, 180 k-points) to 27 s (20 atoms, 96 k-points) on 16 vCPUs (AMD EPYC), summing to 64 s.", "Our DFT code, r²SCAN relaxation (10 atoms, 192 k-points, 6 steps): 16 s on 16 vCPUs (AMD EPYC).", "Our DFT code, r²SCAN single point with band energies (10 atoms, 288 k-points, bands at 242 k-points): 12 s on 16 vCPUs (AMD EPYC).", "Our DFT code, r²SCAN single point with density of states (10 atoms, 108 k-points, 864-point k-mesh for the density of states): 12 s on 16 vCPUs (AMD EPYC).", "Our DFT code, r²SCAN+SOC single point with density of states (10 atoms, 108 k-points, 864-point k-mesh for the density of states): 33 s on 16 vCPUs (AMD EPYC).", "Together these used 52 vCPU-minutes."]}}